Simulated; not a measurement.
{"formula": "Y2Cu4AgGa3", "space_group": "P-4m2", "property": "optical response and colour of a metal", "method": {"name": "r²SCAN", "program": "dft", "known_error": "In our tests on 21 metals, its reflectance near 633 nm missed the measured one by 4 percentage points in the median, but by 19 to 28 in copper, TiN and AuAl₂, and in an earlier test by 38 in VN."}, "notes": ["The spectrum is that of independent particles, without local fields or spin–orbit coupling. The free electrons' damping isn't calculated, but taken as 0.1 eV. The transitions between bands are smeared by 0.1 eV, and their lifetimes, which would smooth peaks and dips, are left out.", "A reflectance is a flat surface's at normal incidence, and the colour is that of its mirror reflection in daylight. They and ε are means over polarisations. The film is free-standing and has that mean ε, and the sunlight is AM1.5G. The sphere is far smaller than the wavelength, and a value for a range is a mean over photon energy. The dip is the lowest clear local minimum from 390 to 750 nm, and its place is only rough.", "r²SCAN puts the filled d bands of Cu too high, so any transitions from them begin too low, in a true metal by some tenths of an eV.", "The lowest plasmon is taken as the first energy at which ε₁ rises through zero with an ε₂ under 2, or under 5 if that zero is sharp. The strongest peak of energy loss can lie far higher. Over 8 eV ε₁ often grazes zero, so the plasmon can be many eV wide, and another zero could have counted. Its energy hasn't been tested against measurement."], "values": {"unscreened_plasma_energy_of_free_electrons_eV": 5.22, "least_unscreened_plasma_energy_over_polarisations_eV": 3.77, "polarisation_of_plasmon_and_onset": "across c", "lowest_plasmon_eV": 13.23, "interband_onset_eV": null, "reflectance_percent": {"450 nm": 36, "550 nm": 65, "633 nm": 77, "650 nm": 78}, "permittivity_at_633_nm": {"ε1": -12, "ε2": 7.1}, "dip_in_reflectance": {"wavelength_nm": 420, "reflectance_percent": 33}, "interband_ε2": {"0.5 eV": 110, "0.75 eV": 52, "1 eV": 31, "1.25 eV": 18, "1.5 eV": 16, "2 eV": 6.3, "3 eV": 7.2, "5 eV": 7.3}, "plasmonic_quality_−ε1/ε2_at_633_nm": 1.7, "colour_CIELAB": {"L*": 84, "a*": 2, "b*": 29, "C*": 29}, "sunlight_absorbed_by_an_opaque_piece_percent": 28, "daylight_through_a_10_nm_film_percent": 50, "width_of_hyperbolic_range_eV": 0.0, "absorption_of_a_small_sphere_in_water_um2_per_um3": {"400 to 700 nm": 31, "700 to 1350 nm": 3.1}, "mean_interband_ε2_from_800_to_2500_nm": 38}, "structure": {"cell": {"a": 4.084, "c": 10.327}, "sites": [["Y", "2g", 0, 0.5, 0.2386], ["Cu", "1a", 0, 0, 0], ["Cu", "1b", 0.5, 0.5, 0], ["Cu", "2g", 0, 0.5, 0.6455], ["Ag", "1c", 0.5, 0.5, 0.5], ["Ga", "1d", 0, 0, 0.5], ["Ga", "2g", 0, 0.5, 0.8741]], "relaxed_in": "r²SCAN", "starting_structure": "a calculated one from the Alexandria database"}, "ground_state": {"method": "r²SCAN", "program": "dft", "energy_above_hull_meV_per_atom": 56, "magnetic_order": "none"}, "notes_on_the_results": {"notes": ["The free electrons' plasma energy is 5.22 eV (5.8 across c and 3.8 along c). The plasmon is given for light polarised across c, where the crystal conducts best. That polarisation's ε₁ first rises through zero at 2.91 eV, but with an ε₂ of 6.1 that is too damped to count as a plasmon. The lowest zero that is sharp, or has little loss, is the plasmon at 13.23 eV. By axis, the lowest plasmons are: none under 8 eV (a zero at 2.91 eV is too damped) across c and 2.58 eV (a zero at 0.14 eV is too damped) along c.", "Up to 8 eV, the mean ε₂ of the transitions between bands has a local peak of 9.3 at 3.4 eV. For light polarised across c, the ε₂ of the transitions between bands is already over 1 at 0.3 eV, the lowest energy that is looked at, so no onset is given. A clear window, in which it stays under 1 just above the plasmon, is looked for only where the plasmon lies under 5 eV.", "At 633 nm, depending on the polarisation, it reflects 76% across c and 80% along c, a contrast of 4 points.", "Between 0.5 and 5 eV, a small sphere of it in water absorbs with its most prominent peak at 2.41 eV, where its cross-section for each volume is 54 μm² per μm³ and ε is −3.1 + 3.1i for the polarisation that absorbs most. By 5 eV that cross-section has risen further, to 68. The sphere's plasmon needs ε₁ near −3.5 and a small ε₂.", "From 3.51 eV to 3.93 eV, ε₁ is negative for one polarisation and positive for another, and that is the widest of several such stretches. But to count as hyperbolic it has to be larger in size than ε₂ in both, and no such range is 0.05 eV wide. Within that stretch it comes nearest at 3.68 eV, where ε is 0.76 + 8.6i across c and −0.63 + 9.6i along c."]}, "run_times": {"this_property": ["r²SCAN single point with independent-particle optics (10 atoms, 384 k-points, 192-point k-mesh for the optics, 144 bands, k·p interpolation between the k-points): 1.8 min on 4 vCPUs (AMD EPYC)."]}}